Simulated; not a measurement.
{"formula": "MnNiPd2", "space_group": "I4/mmm", "property": "magnetic ground state among collinear orders", "method": {"name": "r²SCAN", "program": "dft", "known_error": "On metals of V to Ni other than oxides and halides in our tests, it told rightly whether a magnet has a net moment or is an antiferromagnet in 82 of 96, made strong magnets' net moments 14% too large on average, and gave moments to 13 of 22 that have no magnetic order. Its competing phases and elements may have used any of our builds. Put on one zero, their energies agreed within 0.13 meV per atom in nine of ten, but about one magnetic run in fifty ended in another state."}, "notes": ["The moments are spins alone, and a site's is that within a sphere whose radius is about 0.4 of its atom's shortest bond.", "Plain r²SCAN's moments in the antiferromagnetic metals that we tested were about right where the measured ones are large, but 1 to 2 μB too high where those are about 2 μB or less. Plain r²SCAN also gives moments, small or large, to many metals that have no magnetic order."], "caution": "Some of these results are doubtful; see the notes after them.", "values": {"magnetic_order": "antiferromagnetic", "kind_of_order_is_decided_in_this_method": true, "net_moment_μB_per_formula_unit": 0.0, "site_moments_μB": {"Mn": [4.07, -4.07], "Ni": [0.84, -0.84]}, "list_of_orders": [{"order": "the ground state's order (spins opposed in all of the Mn–Mn pairs at 3.92 Å, half at 4.55 Å and none at 7.22 Å)", "energy_meV_per_magnetic_atom": -24}, {"order": "spins opposed in none of the Mn–Mn pairs at 3.92 Å, all at 4.55 Å and none at 7.22 Å", "energy_meV_per_magnetic_atom": -13.7}, {"order": "spins opposed in half of the Mn–Mn pairs at 3.92 Å, half at 4.55 Å and all at 7.22 Å", "energy_meV_per_magnetic_atom": -7.6}, {"order": "parallel spins", "energy_meV_per_magnetic_atom": 0}]}, "structure": {"cell": {"a": 3.946, "c": 7.097}, "sites": [["Mn", "2a", 0, 0, 0], ["Ni", "2b", 0, 0, 0.5], ["Pd", "4d", 0, 0.5, 0.25]], "relaxed_in": "r²SCAN", "starting_structure": "a calculated one from the Alexandria database"}, "ground_state": {"method": "r²SCAN", "program": "dft", "energy_above_hull_meV_per_atom": 93}, "notes_on_the_results": {"notes": ["By their coarse meshes of k-points, the list's energies can be several meV off.", "Spins are opposed in half of the Mn–Ni pairs at 2.79 Å and in none at 3.55 Å. The spins form alternating (110) layers, 2.8 Å apart.", "This is the lowest state found from seven collinear starts. The list's distances and energies, per Mn or Ni atom, are from rougher runs with fewer k-points, on the structure relaxed from parallel spins. With the two compared states relaxed and with the full k-points, this state lies 26 meV per Mn or Ni atom below parallel spins. The list leaves out further states, from +0.5 up."]}}